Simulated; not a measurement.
{"formula": "InP", "crystal": "InP", "space_group": "F-43m", "property": "how much a point defect lowers the lattice thermal conductivity", "of": {"defect": "H between the atoms", "charge": -1, "unpaired_electrons": 0, "masses_amu": {"H": 1.0}, "1e20_per_cm3_as_percent_of_the_atoms": 0.26}, "series": ["Defects between the atoms in InP, at a charge of −1, as scatterers of heat", "H between the atoms in InP, at each charge, as a scatterer of heat", "H between the atoms in different crystals, at a charge of −1, as a scatterer of heat"], "method": {"programs": "VASP 6.6.1 for the forces, phono3py 4.13 for three-phonon scattering and the Boltzmann equation, FourPhonon 1.3 for four-phonon scattering, and our own scripts for the sum over the three lowest branches, isotope scattering (by Tamura's formula), relaxations, force constants and T-matrix", "steps": ["The defect's spin and starting structure were taken from a separate search of ours in VASP, among several structures. By that search's energies in r²SCAN+rVV10, set against HSE06's band edges, this is its stable charge for Fermi levels from 1.22 to 1.42 eV above the valence-band top, in a gap of 1.42 eV.", "It was relaxed in r²SCAN in supercells of 64 and 216 sites, and from r²SCAN's structure in HSE06 and in PBEsol in 64, each at that method's own lattice constants, in a uniform background charge. Since one k-point can distort a defect in the small supercell, r²SCAN relaxed it there with 4 symmetric ones, and the force that one alone then leaves was taken out of the other two methods' first relaxations. Its distances and stretching constants are given for the large supercell in r²SCAN, and for the small one in the other two.", "In each of those, force constants were calculated for the guest and its first neighbours, and for any far-moved or spin-bearing atoms and their neighbours, by moves of ±0.02 Å, with symmetry used for equivalent atoms. HSE06 and PBEsol take the change from the small supercell to the large one from r²SCAN. Further out, to about 12 Å, the change in the force constants comes from the defect's strain and the pure crystal's third-order constants.", "Each phonon's rate of scattering is the T-matrix's, which holds to all orders for one defect in an endless crystal (after Mingo and others, 2010). It's averaged over the defect's orientations, multiplied by the concentration, and added to the phonon's other rates. A rate that is given for a frequency is a weighted mean over the phonons within about 12% of it, each scaled to it as the fourth power (or within about 20% and as the square, for the pure crystal's). So near a sharp resonance it can be far from the rate at that very frequency. Mass and bonds interfere, so their separate parts don't add up to the whole. A resonance here is a frequency at which one scattering channel's phase shift rises through an odd multiple of π/2, where that channel scatters as strongly as it can. It may be sharp or very broad, and is counted only if the shift goes on by at least 0.1π before it falls back. The shifts are found with the crystal's spectrum smoothed over about 0.2% of its highest frequency, so a resonance that needs a sharper feature of that spectrum, such as a flat band's edge, isn't counted. In 200 tests on coarser grids of frequencies and wavevectors, 96% gave the same result within 3%. In the others the lowest resonance moved by up to 60%, or was found on only one grid.", "The pure crystal was relaxed in each method, at 0 K and with no thermal expansion. HSE06's was relaxed in r²SCAN with the hybrid's change in the forces and stress added, as found in a supercell of 64 atoms.", "Its harmonic force constants come from moving each atom by ±0.02 Å, in r²SCAN in a supercell of 216 atoms. HSE06's and PBEsol's are those, plus the method's own difference from r²SCAN in 64 atoms. Each supercell has one k-point, away from Γ, and a cutoff of 420 eV. The host's In has its d shell in the PAW core. The dipoles' long-range part has VASP's Born charges in PBEsol, and the electronic permittivity in r²SCAN from our DFT code. It's multiplied by 1.01 in HSE06 and 0.87 in PBEsol, as fitted to their distant force constants.", "Its third- and fourth-order constants were fitted to the forces in small, randomly shaken supercells, in r²SCAN and in PBEsol. HSE06 has no fit of its own. It takes r²SCAN's, with the third order multiplied by 1.04, the ratio of the two methods' cubic forces in one shaken supercell.", "The conductivity is the lattice's alone, with three-phonon, four-phonon and natural isotope scattering, and is a mean over directions unless one is named. Relaxation times were summed over a mesh of 29,791 wavevectors, except in the three lowest branches, which our own script summed over 6,000 distinct ones that crowd towards Γ. There the three- and four-phonon rates are interpolated, with the three-phonon ones near Γ calculated on meshes two and four times as fine. For longer waves than were calculated, both are taken to fall as the square of the frequency. What the full solution of the Boltzmann equation adds to the relaxation times' result was taken from a mesh of 9,261 wavevectors, and the tunnelling between branches was added."], "known_error": "This method missed our pass mark against measurements at 300 K. For 11 impurities that give few free carriers, r²SCAN's added thermal resistivity is typically off by a factor of 1.6, either way, where the mark was 1.5. The worst three are off by 2.5 to 3, and the conductivity itself typically by 22%. Of 21 pairs of their samples that differ clearly, 15 are in the right order. A twelfth impurity gave no result. No interstitial is in that check. It's much worse for dopants that give free carriers. For five in Si, 3C-SiC and GaN, the measured added resistivity is typically four times r²SCAN's, and can be far more, probably because the carriers' own scattering is left out. So these values aren't those of a crystal with that many free carriers. The change in the force constants is cut off beyond the nearest atoms, in every method alike. Against r²SCAN's own forces for a frozen sound wave, on ten dopants, that put the bonds' part of the scattering off by about 10% in the middle of the acoustic band, and by a typical factor of 1.5 (2.7 at worst) at the lowest frequencies tested, either way. Against published calculations of 12 defects, r²SCAN's added resistivity is within 40% for nine. For three shallow dopants it's about two to four times smaller than theirs, which we haven't explained."}, "results": {"r²SCAN": {"mean_conductivity_at_300_K_without_free_carriers_W_per_m_K": {"pure": 63.4, "1e17 per cm³": 62.9, "1e18 per cm³": 60.1, "1e19 per cm³": 45.6, "1e20 per cm³": 18.5, "1e21 per cm³": 4.54}, "defects_per_cm3_that_lower_it_by": {"a tenth": 2.2e+18, "half": 3.2e+19}, "with_1e20_defects_per_cm3": {"fall_at_300_K_percent": 71, "added_thermal_resistivity_at_300_K_m_K_per_kW": 38, "conductivity_at_300_K_with_part_of_the_scattering_W_per_m_K": {"the change of the bonds alone, as if the guest had no mass": 18.5}, "other_conductivities_W_per_m_K": {"at 200 K": {"pure": 114, "with_defects": 22.9}, "at 400 K": {"pure": 41.8, "with_defects": 15.5}, "at 600 K": {"pure": 23.1, "with_defects": 11.4}, "with boundaries that limit free paths to 20 nm, at 300 K": {"pure": 5.05, "with_defects": 3.87}, "with boundaries that limit free paths to 100 nm, at 300 K": {"pure": 14.2, "with_defects": 8.3}, "with boundaries that limit free paths to 1000 nm, at 300 K": {"pure": 36.9, "with_defects": 14.1}}, "below_which_half_of_the_heat_is_carried_by_relaxation_times_at_300_K": {"frequency_THz": {"pure": 1.5}, "free_path_nm": {"pure": 620}}, "mean_scattering_rates_of_phonons_at_300_K_per_ns": {"0.5 THz": {"in_the_pure_crystal": 1.2}, "1 THz": {"in_the_pure_crystal": 5.0}, "1.5 THz": {"in_the_pure_crystal": 5.9}, "2 THz": {"in_the_pure_crystal": 20}}}, "lowest_resonance": {"frequency_THz": 0.35}, "the_guest's_neighbours": [{"to": "2 In", "distance_Å": 2.18, "stretching_constant_eV_per_Å2": 0.0}, {"to": "1 In", "distance_Å": 2.52, "stretching_constant_eV_per_Å2": -0.8}, {"to": "1 In", "distance_Å": 2.56, "stretching_constant_eV_per_Å2": -0.7}, {"to": "1 P", "distance_Å": 2.99, "stretching_constant_eV_per_Å2": 1.3}, {"to": "4 P", "distance_Å": 3.06, "stretching_constant_eV_per_Å2": 1.1}, {"to": "1 P", "distance_Å": 3.14, "stretching_constant_eV_per_Å2": 0.7}], "principal_stiffnesses_against_moving_that_atom_alone_eV_per_Å2": {"H": [1.8, 2.3, 2.6]}}, "HSE06": {"no_result": "Relaxed in HSE06 with one k-point, an atom moved 0.34 Å from its place in r²SCAN. But with the effect of 4 symmetric k-points added, as found in r²SCAN, the structure that it reached lies only 0.001 eV below its unrelaxed start. So that move may well be false, and no values are given."}, "PBEsol": {"no_result": "Set in the endless crystal, the defect's force constants in PBEsol leave one distortion unstable, though the supercell showed no clear instability. So it lies too near an instability for harmonic scattering rates."}}, "structure": {"host": {"cell_in_Å": {"r²SCAN": {"a": 5.947}, "HSE06": {"a": 5.922}, "PBEsol": {"a": 5.932}}, "sites_in_r²SCAN": [["In", "4a", 0.0, 0.0, 0.0], ["P", "4c", 0.25, 0.25, 0.25]], "starting_structure": "a measured one from the Crystallography Open Database"}, "the_guest's_place_in_r²SCAN_as_fractions_of_the_cell": [0.249, 0.272, 0.751], "nearby_atoms_in_r²SCAN_in_Å_from_the_guest_with_x_along_a_and_y_in_the_plane_of_a_and_b": [["H", 0.0, 0.0, 0.0], ["In", -1.29, 1.19, -1.3], ["In", 1.3, 1.19, 1.29], ["In", -1.41, -1.54, 1.42], ["In", 1.44, -1.55, -1.44], ["P", 0.01, 2.99, 0.0], ["P", -0.01, -0.15, 3.05], ["P", -3.05, -0.15, 0.01], ["P", 0.03, -0.15, -3.06], ["P", 3.06, -0.15, -0.02], ["P", 0.01, -3.14, -0.01]]}, "notes": {"on all the methods": ["These values are for this defect alone, spread at random, with no clusters or precipitates. The higher concentrations may be far more than the crystal can dissolve.", "A charged defect comes with free carriers or with other defects that balance its charge, and their own scattering is left out, as is any heat that carriers conduct. For a shallow dopant, the free carriers can scatter more than the dopant does.", "The charge's pull on the ions is included only within the supercell. In 16 tests in r²SCAN, carrying it on to 11 Å by Coulomb's law typically raised the added resistivity by about 10% (from −4 to +21%), so it's probably a little low here, unless other charges screen that pull. The rates at the lowest frequencies typically rose by half, and at most nearly threefold, while some others fell. In 56 more tests it moved the lowest resonance by over 10% in about a tenth, and at most by a factor of two.", "Spin–orbit coupling is left out.", "In r²SCAN, the added resistivity at 1e20 per cm³ changes by 2.7% without the finest mesh of wavevectors, by relaxation times.", "The pure crystal's own force constants and scattering rates were calculated once beforehand, in 161 core-hours, which the runs below leave out.", "VASP prints its BRMIX warning once in a charged cell's first, rough run, since that starts from neutral atoms' density. That one is harmless."], "on r²SCAN": ["An atom beside the defect is held so loosely that it would move by 0.41 Å (root mean square) along its softest direction at 300 K, against 0.10 Å in the pure crystal. Harmonic force constants describe that poorly, so these values are rough."]}, "run_times": ["r²SCAN relaxation in VASP, 4 runs (65 to 217 atoms): 92 to 1,149 s each on 32 vCPUs (AMD EPYC, Intel Xeon).", "r²SCAN relaxation in VASP, 2 runs (65 atoms): 67 to 68 s each on 16 vCPUs (Intel Xeon).", "r²SCAN force constants in VASP (65 atoms): 3,448 s on 16 vCPUs (AMD EPYC).", "the change in the force constants, and the supercell's stability, 7 runs: 1 to 3 s each on 4 vCPUs (AMD EPYC, Intel Xeon).", "r²SCAN force constants in VASP, 8 runs (217 atoms): 982 to 3,141 s each on 32 vCPUs (AMD EPYC, Intel Xeon).", "the T-matrix, and the Boltzmann equation in phono3py, 2 runs: 266 to 272 s each on 16 vCPUs (Intel Xeon).", "the scattering's phase shifts, for any resonances, 2 runs: 57 to 58 s each on 16 vCPUs (AMD EPYC).", "HSE06 relaxation in VASP, 4 runs (65 atoms): 227 to 1,669 s each on 16 vCPUs (AMD EPYC, Intel Xeon).", "HSE06 force constants in VASP, 3 runs (65 atoms): 1,808 to 1,929 s each on 16 vCPUs (AMD EPYC, Intel Xeon).", "PBEsol relaxation in VASP, 4 runs (65 atoms): 32 to 307 s each on 16 vCPUs (AMD EPYC, Intel Xeon).", "PBEsol force constants in VASP, 4 runs (65 atoms): 361 to 835 s each on 16 vCPUs (AMD EPYC, Intel Xeon).", "PBEsol relaxation in VASP, 2 runs (65 atoms): 178 to 445 s each on 32 vCPUs (Intel Xeon).", "the T-matrix, and the Boltzmann equation in phono3py, with no result: 22 s on 16 vCPUs (Intel Xeon)."]}